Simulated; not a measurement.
{"film": "amorphous In–Ga oxide (In:Ga = 1:1)", "defect": "one H in an oxygen vacancy", "method": "Plane-wave PAW DFT in VASP 6.6.1, with the potentials In_d, Ga_d_GW, Zn, O and H, at 450 eV, in a periodic amorphous cell of about 72 metal atoms, made self-consistent at the one k-point (¼, ¼, ¼). Each run begins with a rough one in PBEsol, which in a charged cell gives a BRMIX warning, as it starts from neutral atoms. Every run is a single point at a structure that r²SCAN relaxed in our DFT code, in a cell that a learned potential had quenched. A defect's structure is a minimum from a search about one site. It needn't be the lowest there, nor its charge the stable one. The cell has one defect for about 100 O, and a uniform background cancels any charge. Its O are matched to the perfect film's by the least movement, which also names any vacant site, and a distance from the defect is from the nearest of that site and its H. r²SCAN and LAK are meta-GGAs, and HSE06 is a screened hybrid. A shift is a core electron's binding energy, as XPS sees it, less its element's mean in the perfect cell. An initial-state shift has no hole, and is that of the depth of r²SCAN's 1s level, for the metals too. A shift with the hole comes from the cost in total energy of taking an electron from one atom's O 1s, In 3d, Ga 2p or Zn 2p shell and out of the cell, while the valence electrons relax, without spin, and the atoms and the other core electrons are held. That cost less the 1s level's depth is set against its mean over eight O, or two atoms of that metal, drawn at random from the perfect cell, and the difference is added to the initial-state shift. A defect's cell is aligned with the perfect one on the levels of the half of the atoms that lie furthest from the defect. The atoms described are any hydroxyl's O, the nearest metal to any H on metal and, where electrons are trapped, the nearby metal or pair of metals whose spheres gain most s electrons in r²SCAN. Beside an H, those must also match the metals that hold the electrons in our DFT code. If that leaves no O or no metal, the most changed one is added, which is that within 4 Å whose 1s level the defect moves most, up or down. In, Ga and Zn count as bonded to O within 2.65, 2.35 and 2.5 Å, and to H within 2.45, 2.2 and 2.25, and H to O within 1.3.", "film's_making": "The film is modelled by 8 cubic, periodic and stoichiometric cells of 180 atoms, with no surface and no hydrogen of their own. A learned potential cooled each from a melt, at 10 K/ps from 1,900 to 700 K, at no pressure. r²SCAN relaxed the cells to zero pressure, though a cube keeps a shear stress of about 1 GPa, and aged them: it put a vacancy (neutral, and +2) or a proton at each O, or a hydride beside each metal atom, relaxed, undid that and relaxed again, and kept any form that was over 0.04 eV lower with no O–O or metal–metal bond. A wider search can still find lower ones. A sputtered or ALD film isn't made so, and its structure may differ.", "known_errors": "An initial-state shift can have the wrong sign beside a defect: in our first 450 or so defects, r²SCAN's hole added 0.4 to 1.0 eV at a hydroxyl, and took 0.3 to 1.0 eV from a metal with trapped electrons, 0.2 ± 0.1 from a hydride's metal and 0.1 ± 0.2 from an O beside a vacancy. Beside a charged defect that was alone, with no free carriers, the shifts would be roughly 0.2 eV higher for each positive charge and lower for each negative one, which can be 100% of them, and that isn't added. The few drawn atoms leave the zero of the shifts with a hole unsure by about 0.04 eV, or 8% of a shift of 0.5 eV. In five defects' cells, a cutoff of 600 eV or four k-points moved r²SCAN's shifts by at most 0.01 eV, or 2% of their mean size. Between gases, such shifts were within about 5% of those of PySCF with all electrons, though each metal had only two or three gases. No larger cell was tried, and no second code has repeated a film.", "lab_check": "Against hydroxyls' measured O 1s shifts in eight crystalline hydroxides and oxyhydroxides, r²SCAN's were 14% (0.16 eV) off on average, mostly too small, which passes our bar of 25%. LAK's and HSE06's were 12% off. In amorphous InGaZnO₄, ZnGa₂O₄ and ZnAl₂O₄, seven separations of O 1s from a metal's line, less the same in that metal's own oxide, were 92% (0.23 eV) off in r²SCAN, which misses that bar, though the sources themselves scatter by 0.1 to 0.3 eV. The shifts of metal–metal bonds in GaSe and InSe had the right sign and were 33% too small, but are too few for a test. No shift at a vacancy or a hydride was checked.", "series": "XPS shifts: single H atoms in oxygen vacancies in amorphous In–Ga oxide (In:Ga = 1:1)", "cell": {"name": "cell 1, site 124", "atoms_with_no_defect": "In36 Ga36 O108", "side_Å": 13.14, "film's_density_g/cm³": 6.02}, "charge": "+1", "hydrogen_is": "H on metal", "metals_about_the_vacant_site_in_the_perfect_film": "InGa2", "atoms_within_4_Å_of_the_defect_or_described_below,_by_their_numbers_in_this_cell,_xyz_in_Å": "the vacant site: -0.16 0.83 -0.53; H 179: 0.00 0.00 0.00; Ga 51: -1.40 -0.46 -0.78; O 153: -1.69 1.16 -1.74; In 29: 1.97 0.40 0.71; Ga 36: -0.45 2.60 -1.73; O 127: -0.96 0.61 2.46; O 108: 2.29 -1.41 -0.40; O 147: -0.88 3.34 0.26; Ga 70: -0.58 2.32 1.83; O 146: -0.38 -1.36 -2.47; O 157: 1.23 2.29 1.64; O 164: -2.95 -0.01 0.37; O 81: 0.32 1.83 -3.32; O 131: -2.05 -2.21 -0.23; O 97: 1.74 -1.23 2.20; O 178: 1.16 3.59 -1.52; O 145: 3.08 1.36 -0.82; Ga 48: -1.06 -3.20 1.03; Ga 59: 2.15 -2.68 0.98; In 5: 0.44 -0.18 -3.94; In 17: 0.04 -0.96 3.58; O 175: -2.00 3.77 -2.14; O 94: 0.64 -3.74 0.75; O 165: -1.23 -2.53 2.74", "atoms": [{"line": "O 1s of atom 146", "is": "the most changed O within 4 Å", "neighbours_(and_how_many_O_each_metal_has)": "Ga at 1.88 Å (4 O), In at 2.06 Å (5 O), Ga at 2.17 Å (4 O)", "from_the_defect_Å": 2.84, "in_the_perfect_film": "Ga at 1.86 Å (4 O), Ga at 1.90 Å (4 O), In at 2.07 Å (5 O)", "moved_from_there_Å": 0.27, "initial-state_shift_in_r²SCAN_eV": -0.14, "of_which_the_change_from_the_perfect_film_eV": -0.32, "shift_with_the_hole_eV": {"r²SCAN": -0.25, "LAK": -0.22, "HSE06": -0.27}}, {"line": "Ga 2p of atom 51", "is": "the nearest metal to an H on metal", "neighbours": "O at 1.90, 1.96, 1.99 and 2.17 Å; H at 1.67 Å; nearest metal Ga at 3.05 Å", "from_the_defect_Å": 1.67, "in_the_perfect_film": "O at 1.84, 1.88, 1.90 and 1.90 Å; nearest metal Ga at 3.20 Å", "moved_from_there_Å": 0.52, "initial-state_shift_in_r²SCAN_eV": 0.26, "of_which_the_change_from_the_perfect_film_eV": 0.19, "shift_with_the_hole_eV": {"r²SCAN": 0.01, "LAK": 0.04, "HSE06": 0.02}}], "other_atoms_within_4_Å": {"columns": "the atom (and its neighbours), its distance from the defect in Å, its initial-state shift in r²SCAN, and the change in that from the perfect film, in eV", "rows": ["O 153 (InGa2, was In2Ga) 1.98 -0.18 0.26", "In 29 (5 O and 1 H, was 6 O) 2.13 0.40 0.08", "Ga 36 (5 O) 2.16 0.38 -0.02", "O 127 (In2Ga) 2.71 -0.32 0.24", "O 108 (InGa2) 2.72 -0.40 0.05", "O 147 (In2Ga2) 2.73 0.15 0.04", "Ga 70 (4 O) 2.83 0.17 0.03", "O 157 (InGa2, was In2Ga2) 2.96 0.03 0.10", "O 164 (InGa2, was In2Ga) 2.98 -0.47 0.09", "O 81 (InGa2) 3.00 -0.14 -0.12", "O 131 (Ga3) 3.03 0.20 -0.16", "O 97 (In3Ga, was In2Ga) 3.07 0.07 0.13", "O 178 (InGa3) 3.21 -0.04 -0.01", "O 145 (In3Ga) 3.30 -0.36 -0.03", "Ga 48 (4 O) 3.53 -0.03 -0.05", "Ga 59 (5 O) 3.58 -0.30 -0.02", "In 5 (5 O) 3.61 -0.22 0.01", "In 17 (6 O) 3.71 -0.48 0.11", "O 175 (In2Ga2) 3.82 0.82 -0.15", "O 94 (InGa2) 3.87 0.03 0.00", "O 165 (InGa2) 3.93 0.16 0.07"]}, "initial-state_shifts_in_r²SCAN_of_the_cell's_107_O": {"mean_change_from_the_perfect_film_of_the_15_within_4_Å_eV": 0.01, "greatest_eV": {"here": 0.89, "at_the_same_sites_in_the_perfect_film": 0.97}, "number_over_+0.8_eV": {"here": 2, "at_the_same_sites_in_the_perfect_film": 2}}, "rough_addition_to_the_shifts_beside_the_defect_if_it_were_alone,_with_no_background_or_free_carriers,_as_a_point_charge_in_the_film's_calculated_static_permittivity_eV": 0.2, "mean_seconds_for_one_hole_on_16_vCPUs,_with_the_last_two_starting_from_r²SCAN's_orbitals": {"the start in PBEsol": 241, "r²SCAN": 418, "LAK": 700, "HSE06": 2820}, "run_times": ["r²SCAN ground state, with core levels and field gradients, in VASP, 2 runs (180 atoms): 832 to 935 s each on 16 vCPUs (AMD EPYC, Intel Xeon).", "single points with a core hole in r²SCAN, then LAK, then HSE06, in VASP, 2 runs (180 atoms): 4,050 to 4,313 s each on 16 vCPUs (AMD EPYC).", "LAK ground state, with core levels and field gradients, in VASP (180 atoms): 1,131 s on 16 vCPUs (AMD EPYC).", "HSE06 ground state, with core levels and field gradients, in VASP (180 atoms): 3,664 s on 16 vCPUs (AMD EPYC)."]}